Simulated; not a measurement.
{"formula": "Mg2Pt3Al", "space_group": "P-3m1", "property": "electric field gradients and quadrupole couplings", "method": {"name": "r²SCAN", "program": "our DFT code", "known_error": "In our tests on 74 crystals, 83 quadrupole couplings of various elements lay typically 10% from the measured ones, and within 25% four times in five, though small ones can be far off."}, "notes": ["The gradients are for atoms at rest. Vzz is the tensor's principal value of largest size. A coupling is the size of eQVzz/h, for the isotope's tabulated quadrupole moment Q (Stone, IAEA, INDC(NDS)-0833, 2021). A site's number counts its element's sites in the structure's order. The gradients are calculated with harder PAW data than usual, which can change the gradients at elements other than Pt by about a tenth.", "Spin–orbit coupling is left out, which can move the gradients at and beside Pt. In our tests it moved some heavy elements' by next to nothing, and Bi's in Bi₂Se₃ by over half."], "caution": "Some of these results are doubtful; see the notes after them.", "structure": {"cell": {"a": 4.395, "c": 5.39}, "sites": [["Mg", "2d", "1/3", "2/3", 0.1597], ["Pt", "1a", 0, 0, 0], ["Pt", "2d", "1/3", "2/3", 0.652], ["Al", "1b", 0, 0, 0.5]], "relaxed_in": "r²SCAN", "starting_structure": "a calculated one from the Alexandria database"}, "values": {"sites": {"Mg": {"Vzz_1e21_V_per_m2": -0.09, "asymmetry": 0.0, "isotope": "25Mg", "quadrupole_coupling_size_MHz": 0.414, "highest_NQR_line_MHz": 0.124}, "Al": {"Vzz_1e21_V_per_m2": 0.21, "asymmetry": 0.0, "isotope": "27Al", "quadrupole_coupling_size_MHz": 0.737, "highest_NQR_line_MHz": 0.221}}}, "ground_state": {"method": "r²SCAN", "program": "our DFT code", "energy_above_hull_meV_per_atom": 43, "magnetic_order": "none"}, "notes_on_the_results": {"notes": ["At Pt1, a coarser mesh of k-points changes the gradient by 12%.", "At Pt2, a coarser mesh of k-points changes the gradient by 25%.", "By Löwdin's projections, Pt1's d orbitals hold 9.35 electrons, and dxy + dx²−y² − (dxz + dyz)/2 − dz² is +0.11, with z along the axis of Vzz; Pt2's d orbitals hold 9.28 electrons, and dxy + dx²−y² − (dxz + dyz)/2 − dz² is −0.06, with z along the axis of Vzz. These counts move charge from anions to cations, so they compare only between sites with like neighbours, and to about 0.03 electron. A positive imbalance makes Vzz more positive, but uneven p orbitals, which aren't counted, often outweigh it.", "The gradient at Pt1 and Pt2 is what is left of large parts that cancel. In our repeats of gradients over 0.3 × 10²¹ V/m² that passed our other checks, our DFT code's and VASP's sizes differed by over a quarter at 3 of 36 sites of Pd and 12 of 55 of Pt.", "At Mg and Al, a coarser mesh of k-points may change the gradient by up to a quarter, or by 0.04 × 10²¹ V/m² where it is small.", "The remaining notes are on the crystal's structure and ground state.", "The crystal lies 43 meV per atom above another structure of this formula, one from Alexandria in space group Cmmm."]}, "run_times": {"this_property": ["Our DFT code, r²SCAN single point with electric field gradients (6 atoms, 4,500 k-points, 800 eV cutoff): 19 s on 16 vCPUs (AMD EPYC).", "Our DFT code, r²SCAN single point with electric field gradients (6 atoms, 2,304 k-points, 800 eV cutoff): 52 s on 4 vCPUs (Intel Xeon).", "Our DFT code, r²SCAN single point (6 atoms, 972 k-points): 21 s on 4 vCPUs (Intel Xeon).", "Together these used 9.9 vCPU-minutes."]}}